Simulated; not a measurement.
{"formula": "LaMgPdSi2", "space_group": "I-4m2", "property": "optical response and colour of a metal", "method": {"name": "r²SCAN", "program": "dft", "known_error": "In our tests on 21 metals, its reflectance near 633 nm missed the measured one by 4 percentage points in the median, but by 19 to 28 in copper, TiN and AuAl₂, and in an earlier test by 38 in VN."}, "notes": ["The spectrum is that of independent particles, without local fields or spin–orbit coupling. The free electrons' damping isn't calculated, but taken as 0.1 eV. The transitions between bands are smeared by 0.1 eV, and their lifetimes, which would smooth peaks and dips, are left out.", "A reflectance is a flat surface's at normal incidence, and the colour is that of its mirror reflection in daylight. They and ε are means over polarisations. The film is free-standing and has that mean ε, and the sunlight is AM1.5G. The sphere is far smaller than the wavelength, and a value for a range is a mean over photon energy.", "r²SCAN misplaces the f levels of La, so the transitions from or to them are unreliable.", "The lowest plasmon is taken as the first energy at which ε₁ rises through zero with an ε₂ under 2, or under 5 if that zero is sharp. The strongest peak of energy loss can lie far higher. Over 8 eV ε₁ often grazes zero, so the plasmon can be many eV wide, and another zero could have counted. Its energy hasn't been tested against measurement."], "structure": {"cell": {"a": 4.223, "c": 10.841}, "sites": [["La", "2a", 0, 0, 0], ["Mg", "2c", 0, 0.5, 0.25], ["Pd", "2d", 0, 0.5, 0.75], ["Si", "4e", 0, 0, 0.3902]], "relaxed_in": "r²SCAN", "starting_structure": "a calculated one from the Open Quantum Materials Database"}, "values": {"unscreened_plasma_energy_of_free_electrons_eV": 3.92, "least_unscreened_plasma_energy_over_polarisations_eV": 3.57, "polarisation_of_plasmon_and_onset": "across c", "lowest_plasmon_eV": 14.82, "interband_onset_eV": 0.34, "reflectance_percent": {"450 nm": 44, "550 nm": 45, "633 nm": 45, "650 nm": 46}, "permittivity_at_633_nm": {"ε1": 2.9, "ε2": 15}, "interband_ε2": {"0.5 eV": 3.5, "0.75 eV": 17, "1 eV": 36, "1.25 eV": 21, "1.5 eV": 17, "2 eV": 15, "3 eV": 15, "5 eV": 9.6}, "colour_CIELAB": {"L*": 73, "a*": -1, "b*": 0, "C*": 1}, "sunlight_absorbed_by_an_opaque_piece_percent": 50, "daylight_through_a_10_nm_film_percent": 29, "width_of_hyperbolic_range_eV": 0.0, "absorption_of_a_small_sphere_in_water_um2_per_um3": {"400 to 700 nm": 14, "700 to 1350 nm": 6.4}, "mean_interband_ε2_from_800_to_2500_nm": 21}, "ground_state": {"method": "r²SCAN", "program": "dft", "energy_above_hull_meV_per_atom": 0, "magnetic_order": "none"}, "notes_on_the_results": {"notes": ["The free electrons' plasma energy is 3.92 eV (4.1 across c and 3.6 along c). The plasmon is given for light polarised across c, where the crystal conducts best. That polarisation's ε₁ first rises through zero at 0.64 eV, but with an ε₂ of 15 that is too damped to count as a plasmon. The lowest zero that is sharp, or has little loss, is the plasmon at 14.82 eV.", "Up to 8 eV, the mean ε₂ of the transitions between bands has local peaks of 36 at 1.0 eV and 9.7 at 5.1 eV. For light polarised across c, the ε₂ of the transitions between bands first reaches 1 at 0.34 eV. A clear window, in which it stays under 1 just above the plasmon, is looked for only where the plasmon lies under 5 eV.", "At 633 nm, by axis, ε is 3.9 + 13i across c and 1.0 + 20i along c. Depending on the polarisation, it reflects 42% across c and 53% along c, a contrast of 11 points.", "The absorption of a small sphere of it in water has no strong, clear peak between 0.5 and 5 eV, but rises to 44 μm² per μm³ by 5 eV. The sphere's plasmon needs ε₁ near −3.5 and a small ε₂.", "From 2.96 eV to 3.48 eV, ε₁ is negative for one polarisation and positive for another, and that is the widest of several such stretches. But to count as hyperbolic it has to be larger in size than ε₂ in both, and no such range is 0.05 eV wide. Within that stretch it comes nearest at 3.28 eV, where ε is 2.5 + 13i across c and −2.6 + 12i along c."]}, "run_times": {"this_property": ["r²SCAN single point with independent-particle optics (5 atoms, 600 k-points, 46 empty bands, k·p interpolation between the k-points): 4.4 min on 4 vCPUs (AMD EPYC)."]}}